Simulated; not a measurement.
{"formula": "SbTe2", "space_group": "P-3m1", "property": "electric field gradients and quadrupole couplings", "method": {"name": "r²SCAN+rVV10", "program": "dft", "known_error": "In our tests on 74 crystals, 83 quadrupole couplings of various elements lay typically 10% from the measured ones, and within 25% four times in five, though small ones can be far off."}, "notes": ["The gradients are for atoms at rest. Vzz is the tensor's principal value of largest size. A coupling is the size of eQVzz/h, for the isotope's tabulated quadrupole moment Q (Stone, IAEA, INDC(NDS)-0833, 2021).", "Spin–orbit coupling is left out, which can move the gradients at and beside Sb and Te. In our tests it moved some heavy elements' by next to nothing, and Bi's in Bi₂Se₃ by over half."], "caution": "Some of these results are doubtful; see the notes after them.", "values": {"sites": {"Sb": {"Vzz_1e21_V_per_m2": 4.79, "asymmetry": 0.0, "Vzz_axis": "along c", "isotope": "121Sb", "quadrupole_coupling_size_MHz": 62.8, "highest_NQR_line_MHz": 18.9}, "Te": {"Vzz_1e21_V_per_m2": 9.34, "asymmetry": 0.0}}}, "structure": {"cell": {"a": 4.123, "c": 6.481}, "sites": [["Sb", "1a", 0, 0, 0], ["Te", "2d", "1/3", "2/3", 0.2857]], "relaxed_in": "r²SCAN+rVV10", "starting_structure": "a calculated one from the Materials Project"}, "ground_state": {"method": "r²SCAN+rVV10", "program": "dft", "energy_above_hull_meV_per_atom": 64, "magnetic_order": "none"}, "notes_on_the_results": {"notes": ["By Löwdin's projections, Sb's p orbital along the axis of Vzz holds 0.91 electrons, and the two across it 0.97 each on average. These counts move charge from anions to cations, so they compare only between sites with like neighbours, and to about 0.03 electron. In our tests an imbalance of under 0.2 electron followed the gradient poorly.", "At Te, a coarser mesh of k-points may change the gradient by up to a quarter, or by 0.04 × 10²¹ V/m² where it is small."]}, "run_times": {"this_property": ["r²SCAN+rVV10 single point with electric field gradients, 2 runs (3 atoms): 7 s (5,200 k-points) and 14 s (12,393 k-points) on 16 vCPUs (AMD EPYC).", "r²SCAN+rVV10 single point (3 atoms, 2,250 k-points): 17 s on 4 vCPUs (AMD EPYC).", "Together these used 6.7 vCPU-minutes."]}}